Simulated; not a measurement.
{"pair": "Be–Ge", "atomic_numbers": [4, 32], "series": ["Short-range repulsion between Be and another atom", "Short-range repulsion between Ge and another atom"], "about": "The energy of two neutral atoms as they're pushed together, over that of the separate atoms in the same method. It sets how an ion scatters and slows in plasma etching, sputtering and implantation. Each value is that of the lowest electronic state found with the nuclei at rest. A real collision can be too fast to stay in that state, and can eject electrons, and in a solid the neighbours change the last few eV.", "method": "All-electron calculations in PySCF, spin-unrestricted, with scalar relativity (spin-free X2C), Gaussian nuclei, density fitting and no spin–orbit coupling. The basis is Dyall's uncontracted all-electron triple-zeta one, to which we added even-tempered diffuse functions, and d and f functions in its gaps. It has no counterpoise correction. Of the functionals, r²SCAN is the main one, and only ωB97M-V has a term for dispersion.", "search": "At each distance r²SCAN searched the spins and the numbers of filled σ, π, δ and φ orbitals, in the like double-zeta basis, with real orbitals and the symmetry C2v. It moved one electron at a time, tried the neighbouring distances' configurations and orbitals, and tried opposite spins on the two atoms. The other methods ranked up to twelve of its configurations within 2 eV of its lowest, in that basis. Its own lowest few and each of theirs were then run in the triple-zeta basis, where each method gives its lowest. They all start from r²SCAN's orbitals, so they can miss a state that it puts higher or lacks, as where Hartree–Fock would part the two spins further, or slide into another of the same symmetry. No solution's stability was tested, so one may be a saddle point, and too high. For each free atom, up to eight within 2 eV were run in every method. A d-block atom was also run from every high-spin filling of its s and d orbitals, and of their hybrids. Under about 100 eV, Hartree–Fock then made a like search of its own for the pair, and gives the lower of its two results. MP2 and CCSD(T) weren't run on that search's states.", "correlated_methods": "CCSD(T) is unrestricted MP2 in the triple-zeta basis, plus the difference between CCSD(T) and MP2 in the double-zeta one, without its highest empty orbitals. For the pair it's the lowest over the configurations that are lowest in r²SCAN, ωB97M-V or MP2. A run with an amplitude over 0.6 has broken down, and isn't counted, for the pair or for an atom. CCSD(T) also needs the same Hartree–Fock determinant in both bases. So under 100 eV it isn't given where a jump in the difference between their MP2 correlation energies suggests otherwise, as at about 0.2% of points. MP2 and CCSD(T) correlate all 36 electrons.", "formulas": "ZBL, Kr–C and Molière aren't calculations of this pair. They're the general screened Coulomb formulas that simulators of sputtering and implantation use, with the last two on Firsov's screening length, as in SDTrimSP's manual (Mutzke et al., report IPP 2019-02).", "numerical_checks": "A sample of 89 pairs was searched again, about twice as widely. Atoms with open d shells are the hardest to search, and there is one such atom in 39 of those pairs, and two in 14. Of the sample's 1845 distances, the second search was over 0.05 eV lower at 5 (at worst by 0.08 eV, for Mg–La at 2.2 Å, or 4% of its energy of 2.11 eV), and the first at 4 (at worst by 0.12 eV, for Br–Zr at 2 Å, or 7.1% of its energy of -1.67 eV). At 24 test geometries of 12 pairs, a much finer grid, exact integrals on the same density, and dropping fewer nearly dependent functions each moved r²SCAN's repulsion by at most 0.004 eV, and at most 0.7%.", "lab_check": "This sort of pair hasn't been checked against measurements, which we have only for pairs of noble gases. Pairs of noble gases missed our check against 26 curves of 14 pairs, which were fitted to the scattering of fast beams between 1954 and 1974, and mostly come from one review (Leonas, Sov. Phys. Usp. 15, 266 (1973)). At the middles of those curves, from 0.4 to 78 eV, r²SCAN's closest approach is off by a mean 5.4% (the mark was 5%, the signed mean is +3.7% and the worst 13%), CCSD(T)'s by 5.4% and the ZBL formula's by 9.7%. In its changes between pairs, of a mean 0.61 Å, r²SCAN is off by 21% (the mark was a third), with the right sign in 219 of the 222 over 0.1 Å.", "doubts": ["Some of these results are doubtful; see the notes after them."], "free_atoms_in_r²SCAN": {"Be": {"spin": 0, "highest_filled_level_eV": -5.75}, "Ge": {"spin": 2, "highest_filled_level_eV": -4.69}}, "energies_eV": [{"distance_Å": 0.1, "r²SCAN": 8994.6, "LDA": 8991.0, "PBE0": 8994.3, "ωB97M-V": 8995.7, "Hartree–Fock": 8996.8, "MP2": 8994.5, "CCSD(T)": 8994.6, "ZBL": 9084.5, "Kr–C": 9204.9, "Molière": 8791.0}, {"distance_Å": 0.125, "r²SCAN": 6249.4, "LDA": 6245.4, "PBE0": 6249.1, "ωB97M-V": 6250.5, "Hartree–Fock": 6251.7, "MP2": 6249.6, "CCSD(T)": 6249.5, "ZBL": 6319.7, "Kr–C": 6398.7, "Molière": 6122.5}, {"distance_Å": 0.15, "r²SCAN": 4529.1, "LDA": 4525.4, "PBE0": 4528.9, "ωB97M-V": 4530.1, "Hartree–Fock": 4531.0, "MP2": 4529.1, "CCSD(T)": 4529.0, "ZBL": 4614.3, "Kr–C": 4676.6, "Molière": 4481.3}, {"distance_Å": 0.2, "r²SCAN": 2573.6, "LDA": 2570.8, "PBE0": 2573.6, "ωB97M-V": 2574.4, "Hartree–Fock": 2574.5, "MP2": 2573.3, "CCSD(T)": 2573.1, "ZBL": 2701.1, "Kr–C": 2757.0, "Molière": 2654.1}, {"distance_Å": 0.25, "r²SCAN": 1587.7, "LDA": 1585.2, "PBE0": 1587.8, "ωB97M-V": 1588.5, "Hartree–Fock": 1588.4, "MP2": 1587.3, "CCSD(T)": 1587.2, "ZBL": 1714.6, "Kr–C": 1770.7, "Molière": 1722.5}, {"distance_Å": 0.3, "r²SCAN": 1050.7, "LDA": 1048.1, "PBE0": 1050.9, "ωB97M-V": 1051.7, "Hartree–Fock": 1052.0, "MP2": 1050.7, "CCSD(T)": 1050.6, "ZBL": 1148.6, "Kr–C": 1202.2, "Molière": 1190.3}, {"distance_Å": 0.35, "r²SCAN": 736.4, "LDA": 733.5, "PBE0": 736.7, "ωB97M-V": 737.5, "Hartree–Fock": 738.6, "MP2": 736.8, "CCSD(T)": 736.9, "ZBL": 800.4, "Kr–C": 848.6, "Molière": 860.7}, {"distance_Å": 0.4, "r²SCAN": 536.6, "LDA": 533.5, "PBE0": 537.1, "ωB97M-V": 538.0, "Hartree–Fock": 540.3, "MP2": 537.6, "CCSD(T)": 537.9, "ZBL": 575.2, "Kr–C": 616.7, "Molière": 643.6}, {"distance_Å": 0.45, "r²SCAN": 398.1, "LDA": 395.0, "PBE0": 398.8, "ωB97M-V": 399.4, "Hartree–Fock": 402.7, "MP2": 399.2, "CCSD(T)": 399.8, "ZBL": 423.8, "Kr–C": 458.6, "Molière": 493.6}, {"distance_Å": 0.5, "r²SCAN": 296.9, "LDA": 294.0, "PBE0": 297.5, "ωB97M-V": 298.0, "Hartree–Fock": 301.2, "MP2": 297.7, "CCSD(T)": 298.4, "ZBL": 318.7, "Kr–C": 347.4, "Molière": 386.0}, {"distance_Å": 0.6, "r²SCAN": 167.8, "LDA": 165.5, "PBE0": 168.2, "ωB97M-V": 168.4, "Hartree–Fock": 170.9, "MP2": 168.1, "CCSD(T)": 168.6, "ZBL": 189.4, "Kr–C": 208.4, "Molière": 246.0}, {"distance_Å": 0.7, "r²SCAN": 99.06, "LDA": 97.16, "PBE0": 99.45, "ωB97M-V": 99.59, "Hartree–Fock": 101.7, "MP2": 99.28, "CCSD(T)": 99.64, "ZBL": 118.4, "Kr–C": 131.1, "Molière": 162.9}, {"distance_Å": 0.8, "r²SCAN": 61.69, "LDA": 60.02, "PBE0": 62.03, "ωB97M-V": 62.12, "Hartree–Fock": 64.1, "MP2": 61.88, "CCSD(T)": 62.21, "ZBL": 76.88, "Kr–C": 85.57, "Molière": 110.7}, {"distance_Å": 0.9, "r²SCAN": 40.26, "LDA": 38.77, "PBE0": 40.56, "ωB97M-V": 40.61, "Hartree–Fock": 42.56, "MP2": 40.45, "CCSD(T)": 40.77, "ZBL": 51.42, "Kr–C": 57.5, "Molière": 76.54}, {"distance_Å": 1.0, "r²SCAN": 27.18, "LDA": 25.8, "PBE0": 27.42, "ωB97M-V": 27.45, "Hartree–Fock": 29.39, "MP2": 27.36, "CCSD(T)": 27.66, "ZBL": 35.2, "Kr–C": 39.55, "Molière": 53.66}, {"distance_Å": 1.1, "r²SCAN": 18.64, "LDA": 17.43, "PBE0": 18.91, "ωB97M-V": 18.92, "Hartree–Fock": 20.55, "MP2": 18.87, "CCSD(T)": 19.14, "ZBL": 24.57, "Kr–C": 27.73, "Molière": 38.02}, {"distance_Å": 1.2, "r²SCAN": 12.51, "LDA": 11.8, "PBE0": 12.89, "ωB97M-V": 13.21, "Hartree–Fock": 14.36, "MP2": 13.06, "CCSD(T)": 13.39, "ZBL": 17.43, "Kr–C": 19.74, "Molière": 27.17}, {"distance_Å": 1.3, "r²SCAN": 8.177, "LDA": 7.541, "PBE0": 8.53, "ωB97M-V": 8.9, "Hartree–Fock": 9.938, "MP2": 8.73, "CCSD(T)": 9.067, "ZBL": 12.55, "Kr–C": 14.23, "Molière": 19.56}, {"distance_Å": 1.4, "r²SCAN": 5.14, "LDA": 4.564, "PBE0": 5.471, "ωB97M-V": 5.847, "Hartree–Fock": 6.733, "MP2": 5.685, "CCSD(T)": 6.007, "ZBL": 9.148, "Kr–C": 10.36, "Molière": 14.16}, {"distance_Å": 1.5, "r²SCAN": 2.716, "LDA": 2.139, "PBE0": 3.013, "ωB97M-V": 3.355, "Hartree–Fock": 4.14, "MP2": 3.496, "CCSD(T)": 3.464, "ZBL": 6.748, "Kr–C": 7.604, "Molière": 10.3}, {"distance_Å": 1.6, "r²SCAN": 0.972, "LDA": 0.466, "PBE0": 1.268, "ωB97M-V": 1.618, "Hartree–Fock": 2.343, "MP2": 1.781, "CCSD(T)": 1.726, "ZBL": 5.032, "Kr–C": 5.621, "Molière": 7.533}, {"distance_Å": 1.8, "r²SCAN": -0.95, "LDA": -1.366, "PBE0": -0.669, "ωB97M-V": -0.305, "Hartree–Fock": 0.345, "MP2": -0.08, "CCSD(T)": -0.219, "ZBL": 2.882, "Kr–C": 3.121, "Molière": 4.071}, {"distance_Å": 2.0, "r²SCAN": -1.645, "LDA": -2.008, "PBE0": -1.393, "ωB97M-V": -1.01, "Hartree–Fock": -0.664, "MP2": -0.943, "CCSD(T)": -0.984, "ZBL": 1.71, "Kr–C": 1.762, "Molière": 2.228}], "closest_approach": {"about": "The turning point of a head-on collision with that energy in the centre-of-mass frame, by interpolating each method's energies.", "values": [{"energy_eV": 1, "distance_Å": {"r²SCAN": 1.598, "LDA": 1.563, "PBE0": 1.62, "ωB97M-V": 1.647, "Hartree–Fock": 1.718, "MP2": 1.665, "CCSD(T)": 1.656, "ZBL": 2.219, "Kr–C": 2.203, "Molière": 2.271}, "formulas'_errors_in_%_of_r²SCAN's_distance": {"ZBL": 38.9, "Kr–C": 37.8, "Molière": 42.1}, "of_the_methods_but_Hartree–Fock": {"spread_in_%_of_r²SCAN's_distance": 6.4, "against_ZBL": "all stop the atoms closer together"}}, {"energy_eV": 3, "distance_Å": {"r²SCAN": 1.486, "LDA": 1.461, "PBE0": 1.501, "ωB97M-V": 1.518, "Hartree–Fock": 1.559, "MP2": 1.526, "CCSD(T)": 1.523, "ZBL": 1.785, "Kr–C": 1.814, "Molière": 1.901}, "formulas'_errors_in_%_of_r²SCAN's_distance": {"ZBL": 20.1, "Kr–C": 22.0, "Molière": 27.9}, "of_the_methods_but_Hartree–Fock": {"spread_in_%_of_r²SCAN's_distance": 4.4, "against_ZBL": "all stop the atoms closer together"}}, {"energy_eV": 10, "distance_Å": {"r²SCAN": 1.254, "LDA": 1.239, "PBE0": 1.262, "ωB97M-V": 1.271, "Hartree–Fock": 1.298, "MP2": 1.267, "CCSD(T)": 1.275, "ZBL": 1.371, "Kr–C": 1.411, "Molière": 1.51}, "formulas'_errors_in_%_of_r²SCAN's_distance": {"ZBL": 9.4, "Kr–C": 12.6, "Molière": 20.4}, "of_the_methods_but_Hartree–Fock": {"spread_in_%_of_r²SCAN's_distance": 2.9, "against_ZBL": "all stop the atoms closer together"}}, {"energy_eV": 30, "distance_Å": {"r²SCAN": 0.974, "LDA": 0.962, "PBE0": 0.976, "ωB97M-V": 0.977, "Hartree–Fock": 0.994, "MP2": 0.976, "CCSD(T)": 0.979, "ZBL": 1.044, "Kr–C": 1.077, "Molière": 1.17}, "formulas'_errors_in_%_of_r²SCAN's_distance": {"ZBL": 7.1, "Kr–C": 10.6, "Molière": 20.1}, "of_the_methods_but_Hartree–Fock": {"spread_in_%_of_r²SCAN's_distance": 1.7, "against_ZBL": "all stop the atoms closer together"}}, {"energy_eV": 100, "distance_Å": {"r²SCAN": 0.698, "LDA": 0.694, "PBE0": 0.699, "ωB97M-V": 0.699, "Hartree–Fock": 0.703, "MP2": 0.699, "CCSD(T)": 0.699, "ZBL": 0.738, "Kr–C": 0.763, "Molière": 0.827}, "formulas'_errors_in_%_of_r²SCAN's_distance": {"ZBL": 5.7, "Kr–C": 9.2, "Molière": 18.5}, "of_the_methods_but_Hartree–Fock": {"spread_in_%_of_r²SCAN's_distance": 0.7, "against_ZBL": "all stop the atoms closer together"}}, {"energy_eV": 300, "distance_Å": {"r²SCAN": 0.4982, "LDA": 0.4966, "PBE0": 0.4986, "ωB97M-V": 0.4988, "Hartree–Fock": 0.501, "MP2": 0.4987, "CCSD(T)": 0.4991, "ZBL": 0.511, "Kr–C": 0.528, "Molière": 0.555}, "formulas'_errors_in_%_of_r²SCAN's_distance": {"ZBL": 2.6, "Kr–C": 5.9, "Molière": 11.3}, "of_the_methods_but_Hartree–Fock": {"spread_in_%_of_r²SCAN's_distance": 0.5, "against_ZBL": "all stop the atoms closer together"}}, {"energy_eV": 1000, "distance_Å": {"r²SCAN": 0.3066, "LDA": 0.3062, "PBE0": 0.3066, "ωB97M-V": 0.3067, "Hartree–Fock": 0.3067, "MP2": 0.3066, "CCSD(T)": 0.3066, "ZBL": 0.3186, "Kr–C": 0.3258, "Molière": 0.3261}, "formulas'_errors_in_%_of_r²SCAN's_distance": {"ZBL": 3.9, "Kr–C": 6.3, "Molière": 6.4}, "of_the_methods_but_Hartree–Fock": {"spread_in_%_of_r²SCAN's_distance": 0.2, "against_ZBL": "all stop the atoms closer together"}}, {"energy_eV": 3000, "distance_Å": {"r²SCAN": 0.1855, "LDA": 0.1854, "PBE0": 0.1855, "ωB97M-V": 0.1855, "Hartree–Fock": 0.1856, "MP2": 0.1855, "CCSD(T)": 0.1855, "ZBL": 0.1894, "Kr–C": 0.1913, "Molière": 0.1873}, "formulas'_errors_in_%_of_r²SCAN's_distance": {"ZBL": 2.1, "Kr–C": 3.1, "Molière": 1.0}, "of_the_methods_but_Hartree–Fock": {"spread_in_%_of_r²SCAN's_distance": 0.1, "against_ZBL": "all stop the atoms closer together"}}]}, "momentum_transfer_cross_section": {"about": "The classical scattering integral of 1 − cos θ over the impact area, at that energy in the centre-of-mass frame, by our own quadrature. A calculated curve counts only where it's positive, so the pair's attraction is left out. The nuclear stopping is the energy that the moving atom loses to one at rest, integrated over the impact area, and so is that area times half its loss in a head-on collision. It's for the elements' mean masses, and leaves out electronic stopping.", "values": [{"energy_eV": 100, "area_Å²": {"r²SCAN": 1.92, "LDA": 1.89, "PBE0": 1.92, "ωB97M-V": 1.92, "Hartree–Fock": 1.96, "MP2": 1.92, "CCSD(T)": 1.92, "ZBL": 2.15, "Kr–C": 2.3, "Molière": 2.73}, "formulas'_errors_in_%_of_r²SCAN's_area": {"ZBL": 12.2, "Kr–C": 19.8, "Molière": 42.1}, "nuclear_stopping": {"Be on Ge": {"energy_in_the_laboratory_eV": 112, "eV_Å²": {"r²SCAN": 42.4, "ZBL": 47.5}}, "Ge on Be": {"energy_in_the_laboratory_eV": 906, "eV_Å²": {"r²SCAN": 341.0, "ZBL": 383.0}}}}, {"energy_eV": 300, "area_Å²": {"r²SCAN": 1.0, "LDA": 0.994, "PBE0": 1.0, "ωB97M-V": 1.0, "Hartree–Fock": 1.01, "MP2": 1.0, "CCSD(T)": 1.0, "ZBL": 1.08, "Kr–C": 1.15, "Molière": 1.32}, "formulas'_errors_in_%_of_r²SCAN's_area": {"ZBL": 7.7, "Kr–C": 15.0, "Molière": 31.9}, "nuclear_stopping": {"Be on Ge": {"energy_in_the_laboratory_eV": 337, "eV_Å²": {"r²SCAN": 66.4, "ZBL": 71.5}}, "Ge on Be": {"energy_in_the_laboratory_eV": 2718, "eV_Å²": {"r²SCAN": 535.0, "ZBL": 576.0}}}}, {"energy_eV": 1000, "area_Å²": {"r²SCAN": 0.423, "LDA": 0.421, "PBE0": 0.423, "ωB97M-V": 0.424, "Hartree–Fock": 0.425, "MP2": 0.423, "CCSD(T)": 0.423, "ZBL": 0.449, "Kr–C": 0.474, "Molière": 0.498}, "formulas'_errors_in_%_of_r²SCAN's_area": {"ZBL": 6.1, "Kr–C": 12.2, "Molière": 17.8}, "nuclear_stopping": {"Be on Ge": {"energy_in_the_laboratory_eV": 1124, "eV_Å²": {"r²SCAN": 93.4, "ZBL": 99.1}}, "Ge on Be": {"energy_in_the_laboratory_eV": 9059, "eV_Å²": {"r²SCAN": 753.0, "ZBL": 798.0}}}}, {"energy_eV": 3000, "area_Å²": {"r²SCAN": 0.164, "LDA": 0.164, "PBE0": 0.164, "ωB97M-V": 0.164, "Hartree–Fock": 0.164, "MP2": 0.164, "CCSD(T)": 0.164, "ZBL": 0.174, "Kr–C": 0.18, "Molière": 0.177}, "formulas'_errors_in_%_of_r²SCAN's_area": {"ZBL": 6.3, "Kr–C": 9.9, "Molière": 8.0}, "nuclear_stopping": {"Be on Ge": {"energy_in_the_laboratory_eV": 3372, "eV_Å²": {"r²SCAN": 109.0, "ZBL": 115.0}}, "Ge on Be": {"energy_in_the_laboratory_eV": 27177, "eV_Å²": {"r²SCAN": 875.0, "ZBL": 930.0}}}}]}, "electronic_states": {"about": "In r²SCAN. The screening is the energy as a share of the bare nuclei's repulsion. The spin is the excess of electrons with one spin over those with the other, or 2S. Where S² is well over S(S + 1), the determinant mixes several spin states, and its spin needn't be the true ground state's. Other methods' spins are given where their lowest configuration's differs. A dipole is positive if the second atom's end is. The next configuration's energy is over the lowest's, and is given only where one that was run lies within 1 eV. It has to differ in its numbers of σ, π, δ or φ electrons, or of doubly filled orbitals.", "values": [{"distance_Å": 0.1, "screening": 0.488, "electrons": "16 σ, 16 π, 4 δ", "spin": 0, "S²": 0.0, "highest_filled_level_eV": -8.89, "dipole_D": -0.56, "starts_tried": 4}, {"distance_Å": 0.125, "screening": 0.424, "electrons": "16 σ, 16 π, 4 δ", "spin": 0, "S²": 0.0, "highest_filled_level_eV": -8.71, "dipole_D": -0.31, "starts_tried": 5}, {"distance_Å": 0.15, "screening": 0.369, "electrons": "16 σ, 16 π, 4 δ", "spin": 0, "S²": 0.0, "highest_filled_level_eV": -8.48, "dipole_D": -0.2, "starts_tried": 5}, {"distance_Å": 0.2, "screening": 0.279, "electrons": "16 σ, 16 π, 4 δ", "spin": 0, "S²": 0.0, "highest_filled_level_eV": -8.18, "dipole_D": -0.3, "starts_tried": 5}, {"distance_Å": 0.25, "screening": 0.215, "electrons": "16 σ, 16 π, 4 δ", "spin": 0, "S²": 0.0, "highest_filled_level_eV": -8.11, "dipole_D": -0.52, "starts_tried": 5}, {"distance_Å": 0.3, "screening": 0.171, "electrons": "16 σ, 16 π, 4 δ", "spin": 0, "S²": 0.0, "highest_filled_level_eV": -8.1, "dipole_D": -0.75, "starts_tried": 5}, {"distance_Å": 0.35, "screening": 0.14, "electrons": "16 σ, 16 π, 4 δ", "spin": 0, "S²": 0.0, "highest_filled_level_eV": -8.04, "dipole_D": -1.01, "starts_tried": 5}, {"distance_Å": 0.4, "screening": 0.116, "electrons": "16 σ, 16 π, 4 δ", "spin": 0, "S²": 0.0, "highest_filled_level_eV": -7.87, "dipole_D": -1.29, "starts_tried": 5}, {"distance_Å": 0.45, "screening": 0.0972, "electrons": "16 σ, 16 π, 4 δ", "spin": 0, "S²": 0.0, "highest_filled_level_eV": -7.6, "dipole_D": -1.49, "starts_tried": 5}, {"distance_Å": 0.5, "screening": 0.0805, "electrons": "16 σ, 16 π, 4 δ", "spin": 0, "S²": 0.0, "highest_filled_level_eV": -7.29, "dipole_D": -1.37, "starts_tried": 5}, {"distance_Å": 0.6, "screening": 0.0546, "electrons": "16 σ, 16 π, 4 δ", "spin": 0, "S²": 0.0, "highest_filled_level_eV": -6.86, "dipole_D": -0.76, "starts_tried": 7}, {"distance_Å": 0.7, "screening": 0.0376, "electrons": "16 σ, 16 π, 4 δ", "spin": 0, "S²": 0.0, "highest_filled_level_eV": -6.63, "dipole_D": -0.49, "next_configuration_eV": 0.89, "starts_tried": 7}, {"distance_Å": 0.8, "screening": 0.0268, "electrons": "16 σ, 16 π, 4 δ", "spin": 0, "S²": 0.0, "highest_filled_level_eV": -6.43, "dipole_D": -0.44, "next_configuration_eV": 0.73, "starts_tried": 7}, {"distance_Å": 0.9, "screening": 0.0197, "electrons": "16 σ, 16 π, 4 δ", "spin": 0, "S²": 0.0, "highest_filled_level_eV": -6.2, "dipole_D": -0.45, "next_configuration_eV": 0.56, "starts_tried": 7}, {"distance_Å": 1.0, "screening": 0.0147, "electrons": "16 σ, 16 π, 4 δ", "spin": 0, "S²": 0.0, "highest_filled_level_eV": -5.94, "dipole_D": -0.47, "spin_in_other_methods": {"Hartree–Fock": 2}, "next_configuration_eV": 0.3, "starts_tried": 9}, {"distance_Å": 1.1, "screening": 0.0111, "electrons": "17 σ, 15 π, 4 δ", "spin": 2, "S²": 2.01, "highest_filled_level_eV": -5.72, "dipole_D": 0.23, "spin_in_other_methods": {"LDA": 0, "PBE0": 0, "ωB97M-V": 0, "MP2": 0, "CCSD(T)": 0}, "next_configuration_eV": 0.07, "starts_tried": 11}, {"distance_Å": 1.2, "screening": 0.00814, "electrons": "17 σ, 15 π, 4 δ", "spin": 2, "S²": 2.01, "highest_filled_level_eV": -5.36, "dipole_D": -0.27, "spin_in_other_methods": {"ωB97M-V": 0, "CCSD(T)": 0}, "next_configuration_eV": 0.53, "starts_tried": 13}, {"distance_Å": 1.3, "screening": 0.00577, "electrons": "17 σ, 15 π, 4 δ", "spin": 2, "S²": 2.01, "highest_filled_level_eV": -5.03, "dipole_D": -0.8, "next_configuration_eV": 0.55, "starts_tried": 14}, {"distance_Å": 1.4, "screening": 0.0039, "electrons": "17 σ, 15 π, 4 δ", "spin": 2, "S²": 2.01, "highest_filled_level_eV": -4.76, "dipole_D": -1.23, "spin_in_other_methods": {"Hartree–Fock": 4}, "next_configuration_eV": 0.09, "starts_tried": 17}, {"distance_Å": 1.5, "screening": 0.00221, "electrons": "18 σ, 14 π, 4 δ", "spin": 2, "S²": 2.18, "highest_filled_level_eV": -5.19, "dipole_D": -1.53, "spin_in_other_methods": {"Hartree–Fock": 4}, "next_configuration_eV": 0.35, "starts_tried": 15}, {"distance_Å": 1.6, "screening": 0.000844, "electrons": "18 σ, 14 π, 4 δ", "spin": 2, "S²": 2.18, "highest_filled_level_eV": -5.34, "dipole_D": -1.67, "spin_in_other_methods": {"Hartree–Fock": 4}, "next_configuration_eV": 0.73, "starts_tried": 16}, {"distance_Å": 1.8, "screening": -0.000928, "electrons": "18 σ, 14 π, 4 δ", "spin": 2, "S²": 2.16, "highest_filled_level_eV": -5.45, "dipole_D": -1.82, "spin_in_other_methods": {"Hartree–Fock": 4}, "next_configuration_eV": 0.83, "starts_tried": 16}, {"distance_Å": 2.0, "screening": -0.00178, "electrons": "18 σ, 14 π, 4 δ", "spin": 2, "S²": 2.18, "highest_filled_level_eV": -5.18, "dipole_D": -1.52, "next_configuration_eV": 0.85, "starts_tried": 18}]}, "convergence_with_the_basis": [{"distance_Å": 0.2, "r²SCAN_eV": {"double_zeta": 2582.6, "triple_zeta": 2573.6, "quadruple_zeta": 2572.8}, "triple_over_quadruple_in_%": 0.0}, {"distance_Å": 0.5, "r²SCAN_eV": {"double_zeta": 298.6, "triple_zeta": 296.9, "quadruple_zeta": 296.8}, "triple_over_quadruple_in_%": 0.0}, {"distance_Å": 1.0, "r²SCAN_eV": {"double_zeta": 27.46, "triple_zeta": 27.18, "quadruple_zeta": 27.1}, "triple_over_quadruple_in_%": 0.3}, {"distance_Å": 1.5, "r²SCAN_eV": {"double_zeta": 2.766, "triple_zeta": 2.716, "quadruple_zeta": 2.71}, "triple_over_quadruple_in_%": 0.2}], "against_VASP": {"about": "How close VASP's PAW files can come. These are other runs than those above: r²SCAN without spin and with Fermi smearing of 0.3 eV, for the pair and its atoms, so that both codes treat spin and occupations alike. The values are free energies. VASP had its PBE-made files, a cubic box of 11 Å and the stated cutoff. Its error is against PySCF with all electrons, and includes those of its frozen cores, its overlapping spheres, its cutoff and its box, and that of PySCF's basis. The box's reached 3.5% in tests with Cs, at 3 eV. VASP's error is given as a percentage only where the all-electron repulsion is over 3 eV. A null is a run that didn't converge or finish, as VASP's may not where its spheres overlap far.", "values": [{"distance_Å": 0.6, "all_electrons_eV": 167.7, "VASP_eV": {"Be and Ge at 400 eV": 89.86, "Be_sv and Ge_d at 400 eV": 233.8, "Be_sv_GW and Ge_sv_GW at 900 eV": 303.5}, "error_in_%": {"Be and Ge at 400 eV": -46.4, "Be_sv and Ge_d at 400 eV": 39.4, "Be_sv_GW and Ge_sv_GW at 900 eV": 81.0}}, {"distance_Å": 0.7, "all_electrons_eV": 98.93, "VASP_eV": {"Be and Ge at 400 eV": 65.08, "Be_sv and Ge_d at 400 eV": 129.9, "Be_sv_GW and Ge_sv_GW at 900 eV": 168.1}, "error_in_%": {"Be and Ge at 400 eV": -34.2, "Be_sv and Ge_d at 400 eV": 31.3, "Be_sv_GW and Ge_sv_GW at 900 eV": 69.9}}, {"distance_Å": 0.8, "all_electrons_eV": 61.54, "VASP_eV": {"Be and Ge at 400 eV": 47.5, "Be_sv and Ge_d at 400 eV": 71.85, "Be_sv_GW and Ge_sv_GW at 900 eV": 94.87}, "error_in_%": {"Be and Ge at 400 eV": -22.8, "Be_sv and Ge_d at 400 eV": 16.8, "Be_sv_GW and Ge_sv_GW at 900 eV": 54.2}}, {"distance_Å": 0.9, "all_electrons_eV": 40.09, "VASP_eV": {"Be and Ge at 400 eV": 34.7, "Be_sv and Ge_d at 400 eV": 40.84, "Be_sv_GW and Ge_sv_GW at 900 eV": 54.5}, "error_in_%": {"Be and Ge at 400 eV": -13.5, "Be_sv and Ge_d at 400 eV": 1.9, "Be_sv_GW and Ge_sv_GW at 900 eV": 35.9}}, {"distance_Å": 1.0, "all_electrons_eV": 26.96, "VASP_eV": {"Be and Ge at 400 eV": 25.19, "Be_sv and Ge_d at 400 eV": 25.29, "Be_sv_GW and Ge_sv_GW at 900 eV": 32.32}, "error_in_%": {"Be and Ge at 400 eV": -6.6, "Be_sv and Ge_d at 400 eV": -6.2, "Be_sv_GW and Ge_sv_GW at 900 eV": 19.9}}, {"distance_Å": 1.1, "all_electrons_eV": 18.39, "VASP_eV": {"Be and Ge at 400 eV": 18.03, "Be_sv and Ge_d at 400 eV": 17.29, "Be_sv_GW and Ge_sv_GW at 900 eV": 20.13}, "error_in_%": {"Be and Ge at 400 eV": -1.9, "Be_sv and Ge_d at 400 eV": -6.0, "Be_sv_GW and Ge_sv_GW at 900 eV": 9.5}}, {"distance_Å": 1.2, "all_electrons_eV": 12.48, "VASP_eV": {"Be and Ge at 400 eV": 12.62, "Be_sv and Ge_d at 400 eV": 12.35, "Be_sv_GW and Ge_sv_GW at 900 eV": 13.03}, "error_in_%": {"Be and Ge at 400 eV": 1.1, "Be_sv and Ge_d at 400 eV": -1.0, "Be_sv_GW and Ge_sv_GW at 900 eV": 4.4}}, {"distance_Å": 1.3, "all_electrons_eV": 8.217, "VASP_eV": {"Be and Ge at 400 eV": 8.457, "Be_sv and Ge_d at 400 eV": 8.529, "Be_sv_GW and Ge_sv_GW at 900 eV": 8.413}, "error_in_%": {"Be and Ge at 400 eV": 2.9, "Be_sv and Ge_d at 400 eV": 3.8, "Be_sv_GW and Ge_sv_GW at 900 eV": 2.4}}, {"distance_Å": 1.4, "all_electrons_eV": 5.072, "VASP_eV": {"Be and Ge at 400 eV": 5.272, "Be_sv and Ge_d at 400 eV": 5.377, "Be_sv_GW and Ge_sv_GW at 900 eV": 5.157}, "error_in_%": {"Be and Ge at 400 eV": 3.9, "Be_sv and Ge_d at 400 eV": 6.0, "Be_sv_GW and Ge_sv_GW at 900 eV": 1.7}}, {"distance_Å": 1.5, "all_electrons_eV": 2.758, "VASP_eV": {"Be and Ge at 400 eV": 2.895, "Be_sv and Ge_d at 400 eV": 2.916, "Be_sv_GW and Ge_sv_GW at 900 eV": 2.809}}, {"distance_Å": 1.6, "all_electrons_eV": 1.09, "VASP_eV": {"Be and Ge at 400 eV": 1.178, "Be_sv and Ge_d at 400 eV": 1.151, "Be_sv_GW and Ge_sv_GW at 900 eV": 1.124}}, {"distance_Å": 1.8, "all_electrons_eV": -0.842, "VASP_eV": {"Be and Ge at 400 eV": -0.805, "Be_sv and Ge_d at 400 eV": -0.83, "Be_sv_GW and Ge_sv_GW at 900 eV": -0.82}}]}, "notes_on_the_results": {"doubts": ["At 2 Å a coupled-cluster amplitude is over 0.25, so one determinant describes the pair poorly, and MP2 and CCSD(T) are less sure there."]}, "run_times": ["a free atom's levels in PySCF, in r²SCAN and then Hartree–Fock, to choose its frozen core, 2 runs (1 atoms): 2 to 3 s each on 16 vCPUs (AMD EPYC).", "all-electron runs of a free atom in PySCF: a search of its configurations in r²SCAN, and then LDA, PBE0, ωB97M-V, Hartree–Fock, MP2 and CCSD(T), 2 runs (1 atoms): 8 to 219 s each on 16 vCPUs (AMD EPYC).", "all-electron runs of the pair at each distance in PySCF: a search of its configurations in r²SCAN, and then LDA, PBE0, ωB97M-V, Hartree–Fock, MP2 and CCSD(T) (2 atoms): 3,467 s on 16 vCPUs (AMD EPYC).", "a search of the pair's configurations, in all-electron Hartree–Fock in PySCF (2 atoms): 287 s on 16 vCPUs (AMD EPYC).", "all-electron r²SCAN single points without spin in PySCF, of the pair and its atoms (2 atoms): 36 s on 16 vCPUs (AMD EPYC)."]}